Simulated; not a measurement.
{"formula": "BiSnSbO6", "space_group": "P-31c", "property": "point defect", "of": {"defect": "Nb on Sn's site"}, "method": {"name": "DD-RSH-CAM supercell at one k-point, with the atoms held where r²SCAN left them after a search in PBEsol, and corrected for its size", "program": "Our DFT code for the hybrid's energies, with VASP 6.6.1 for the search and the defect's orbitals, our DFT code for the band gap and the permittivities, and pydefect 0.10.1 for the correction", "known_error": "Seventeen donors' levels were 0.19 eV from measured ones on average, but the six deeper than 0.1 eV were 0.4 off and the worst 1.7. Those checks against measurement, and any on this hybrid's levels in the notes, took its energies from VASP, and weren't repeated with our DFT code's, which are used here."}, "notes": ["Charges from +1 to −1 were calculated, in a supercell of 72 atoms whose images lie 9.9 Å apart. There, at one mean-value k-point, away from Γ, VASP relaxed eleven defect structures with PBEsol, and then, with r²SCAN, the best at each charge that the defect held. A relaxation stops, often at its first step in the second functional, once it is predicted to gain under 4 meV more in the first or 8 meV in the second, and that gain is counted. One that runs out of steps may have up to 50 meV left. The size correction (after Kumagai and Oba) uses a static permittivity of 23 to 24 by axis.", "Where Nb has a partly filled d or f shell, its levels are less sure, since its structures and spins come from semilocal functionals, and a hybrid too can misplace such a shell.", "Each charge's spin was chosen at a k-point that splits degenerate levels, and in PBEsol unless another came close there, so a higher one may be the true one. Only the nearest neighbours are listed, so longer bonds may be left out.", "In our tests on nine oxides of Zn, Cd or main-group metals, DD-RSH-CAM's gap was always wider than the measured one, by 0.7 eV on average. So this gap may be too wide, and levels may lie nearer one edge or both than is given.", "The remaining notes are on the crystal's structure and ground state.", "With spin–orbit coupling a gap in r²SCAN is usually too narrow, so it needn't be nearer the real one than the gap without."], "caution": "Some of these results are doubtful; see the notes after them.", "values": {"host_band_gap_eV": 4.21, "stable_charges": [1, 0, -1], "transition_levels": [{"charges": "+1/0", "above_valence_band_eV": 3.28, "below_conduction_band_eV": 0.93}, {"charges": "0/-1", "above_valence_band_eV": 3.86, "below_conduction_band_eV": 0.36}]}, "structure": {"cell": {"a": 5.359, "c": 9.925}, "sites": [["Bi", "2b", 0, 0, 0], ["Sn", "2c", "1/3", "2/3", 0.25], ["Sb", "2d", "2/3", "1/3", 0.25], ["O", "12i", 0.0104, 0.3699, 0.6395]], "relaxed_in": "r²SCAN", "starting_structure": "a calculated one from the Alexandria database"}, "ground_state": {"method": "r²SCAN", "program": "our DFT code", "energy_above_hull_meV_per_atom": 29, "magnetic_order": "none"}, "notes_on_the_results": {"notes": ["VASP then ran DD-RSH-CAM on four of the defect's structures and on the perfect cell, with the atoms held. Those are the states that were stable in r²SCAN or might become so, with any other spin that lay lowest in PBEsol but that neither of the two could hold, and the hybrid hasn't tested any other charge. The valence-band top is the perfect cell's highest level, moved by r²SCAN's step from its k-point to the true top, and the gap of 4.2 eV is DD-RSH-CAM's by our DFT code. These values leave out spin–orbit coupling, which narrows the ground state's gap by 0.38 eV. DD-RSH-CAM's share of exact exchange falls from 100% at short range to 21% at long range, which is the inverse of the crystal's electronic permittivity, and is half way between at 0.4 Å. Our DFT code then ran each of VASP's DD-RSH-CAM supercells again, with its own PAW files, starting from VASP's spins, and sought no other spin. The hybrid's energies and forces, the potentials for its size corrections and the perfect cell's levels are all our DFT code's. VASP's runs give only the shapes and heights of the defect's orbitals, which decide whether a state counts, and the atoms' shares of the spin.", "As the Fermi level rises through the gap, the defect's charge goes from +1 to 0, then −1. (+1/0) lies 3.28 eV above the valence-band top and 0.93 eV below the conduction-band bottom. (0/−1) lies 3.86 eV above the valence-band top and 0.36 eV below the conduction-band bottom.", "Counting from the valence-band top, the study from r²SCAN's energies, in HSE06's gap of 3.4 eV, has (+1/0) at 2.47 eV; (0/−1) unsettled at 3.43 eV. That puts (+1/0) 0.98 eV below HSE06's conduction-band bottom. That study's energy at a charge of 0 isn't plain r²SCAN's, whose self-interaction tends to spread a carrier. The trapped electron's energy is taken from its orbital, as calculated in the same structure without that carrier. That study's figures are by VASP.", "At a charge of +1, it has 6 O at 2.02 Å, where Sn had 6 O at 2.07 Å. At a charge of 0, with one unpaired electron and 81% of the atoms' spin on one Nb, it has 6 O at 2.03 to 2.15 Å, where Sn had 6 O at 2.07 Å. At a charge of −1, it has 6 O at 1.89 to 2.15 Å, where Sn had 6 O at 2.07 Å.", "At a charge of −1, DD-RSH-CAM leaves a force of 1.6 eV/Å, net of any in the perfect cell, on an atom, so that state might gain up to some tenths of an eV by relaxing. With self-interaction taken out, the study in r²SCAN traps an electron 0.98 eV from the conduction-band bottom, at a charge of 0. Methods can differ by half an eV or more on such a carrier, even on one structure.", "The remaining notes are on the crystal's structure and ground state.", "Without spin–orbit coupling, a wide gap in r²SCAN of an oxide of Bi is typically within about 10% of the measured edge of absorption."]}, "run_times": {"this_property": ["Our DFT code, r²SCAN DFPT permittivity and Born charges with their ground state (18 atoms, 48 k-points, further k-points of its own for the field's response): 30 s on 16 vCPUs (AMD EPYC).", "Our DFT code, RPA@r²SCAN dielectric matrix at one q-point with its ground state (18 atoms, 4 k-points, 1,030 empty bands, 150 eV screening cutoff): 18 s on 16 vCPUs (AMD EPYC).", "Our DFT code, DD-RSH-CAM single point (18 atoms, 48 k-points): 35 s on 16 vCPUs (AMD EPYC).", "Our DFT code, r²SCAN single point (18 atoms, 48 k-points): 13 s on 4 vCPUs (AMD EPYC).", "Our DFT code, HSE06 single point (18 atoms, 48 k-points): 42 s on 16 vCPUs (AMD EPYC).", "Our DFT code, r²SCAN single point with band energies (18 atoms, 75 k-points, bands at 4 k-points): 10 s on 4 vCPUs (AMD EPYC).", "Our DFT code, r²SCAN DFPT Γ-point phonons, permittivity and Born charges with their ground state (18 atoms, 48 k-points, further k-points of its own for the field's response): 47 s on 16 vCPUs (AMD EPYC).", "pydefect, finite-size charge corrections, 19 runs: 2 to 3 s each on 4 vCPUs, summing to 43 s.", "Our DFT code, DD-RSH-CAM single point of a supercell, 5 runs (72 atoms, 1 k-point): from 6.2 min to 25 min (spin-polarised) on 4 vCPUs (Intel Xeon), summing to 71 min.", "Its runs, timed or not, include those on the perfect crystal, and the semilocal search for the defect's structures."]}}